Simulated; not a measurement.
{"formula": "C12H12O2S", "space_group": "P1", "property": "effective masses", "method": {"name": "r²SCAN+rVV10 without spin–orbit coupling or phonons, as the bare bands' conductivity masses, averaged over each edge's carriers at 300 K", "program": "The DFT code and BoltzTraP2 26.3.1"}, "notes": ["A carrier's mass is the harmonic mean over directions.", "The distance to the next band is the least at one k-point, among the states within 0.1 eV of the edge.", "Values are capped at 50 mₑ. A heavier mass is only rough, and the interpolation's noise can make it far too light.", "Coordinates of k are in the reciprocal axes of the conventional cell.", "The remaining notes are on the crystal's structure and ground state.", "In a crystal of molecules, the gap in r²SCAN+rVV10 was typically 35 to 45% narrower than by G₀W₀ in our tests."], "structure": {"cell": {"a": 6.606, "b": 7.432, "c": 11.516, "alpha": 73.72, "beta": 79.9, "gamma": 74.74}, "sites": [["C", "1a", 0, 0, 0], ["C", "1a", -0.0188, 0.7183, 0.5223], ["C", "1a", 0.0613, 0.836, 0.4022], ["C", "1a", 0.1232, 0.6146, -0.0114], ["C", "1a", 0.1186, 0.6167, 0.6176], ["C", "1a", 0.2175, 0.7159, 0.326], ["C", "1a", 0.2346, 0.5192, 0.3479], ["C", "1a", 0.3325, 0.033, 0.7088], ["C", "1a", 0.3506, 0.8033, 0.2298], ["C", "1a", 0.3874, 0.4076, 0.2817], ["C", "1a", 0.4351, 0.0916, 0.1022], ["C", "1a", 0.4548, 0.1533, 0.6127], ["C", "1a", 0.5064, 0.6922, 0.1639], ["C", "1a", 0.5254, 0.494, 0.1915], ["C", "1a", 0.6591, 0.1288, 0.6249], ["C", "1a", 0.652, 0.8203, 0.4352], ["C", "1a", 0.7423, 0.2581, 0.8296], ["C", "1a", 0.7409, 0.9851, 0.7364], ["C", "1a", 0.7777, 0.709, 0.5371], ["C", "1a", 0.8105, 0.324, 0.9148], ["C", "1a", 0.8044, 0.0655, 0.8269], ["C", "1a", 0.7984, 0.2296, 0.5321], ["C", "1a", 0.9389, 0.1944, 0.9993], ["C", "1a", 0.9335, 0.9363, 0.9138], ["H", "1a", 0.0458, 0.5927, 0.0822], ["H", "1a", 0.0416, 0.5315, 0.7007], ["H", "1a", 0.0958, 0.9004, 0.0682], ["H", "1a", 0.1318, 0.9453, 0.4156], ["H", "1a", 0.1597, 0.4818, 0.9592], ["H", "1a", 0.1277, 0.4503, 0.4185], ["H", "1a", 0.2684, 0.6613, 0.9844], ["H", "1a", 0.2124, 0.121, 0.7612], ["H", "1a", 0.2491, 0.9577, 0.6707], ["H", "1a", 0.3769, 0.2447, 0.0954], ["H", "1a", 0.3984, 0.2541, 0.3017], ["H", "1a", 0.3796, 0.2549, 0.5362], ["H", "1a", 0.4112, 0.0567, 0.0202], ["H", "1a", 0.5054, 0.9121, 0.466], ["H", "1a", 0.6029, 0.0509, 0.1139], ["H", "1a", 0.6109, 0.7589, 0.0909], ["H", "1a", 0.6473, 0.4078, 0.1408], ["H", "1a", 0.6058, 0.7242, 0.3929], ["H", "1a", 0.6386, 0.3579, 0.7646], ["H", "1a", 0.7036, 0.6262, 0.6189], ["H", "1a", 0.7211, 0.3354, 0.4549], ["H", "1a", 0.7619, 0.4753, 0.9147], ["H", "1a", 0.8761, 0.8776, 0.7105], ["H", "1a", 0.9898, 0.2413, 0.0682], ["O", "1a", 0.3032, 0.6229, 0.6109], ["O", "1a", 0.3157, 0.9979, 0.2069], ["O", "1a", 0.9856, 0.7502, 0.9059], ["O", "1a", 0.988, 0.2011, 0.5371], ["S", "1a", 0.5253, 0.8585, 0.8038], ["S", "1a", 0.8185, 0.968, 0.3289]], "relaxed_in": "r²SCAN+rVV10", "starting_structure": "a measured one from the Crystallography Open Database"}, "values": {"electron_mass_mₑ": 6.3, "electron_masses_by_direction_mₑ": {"at 16° from b": 3.3, "at 17° from the normal to the bc plane": 5.8, "normal to the ab plane": "over 50"}, "electron_density_of_states_mass_mₑ": 5.9, "effective_density_of_conduction_states_at_300_K_per_cm3": 3.6e+20, "conduction_bottom_at": "zone-boundary point k = (0, 0, 0.5)", "distance_to_the_next_conduction_band_eV": 0.28, "hole_mass_mₑ": 8.8, "hole_masses_by_direction_mₑ": {"at 4° from [1−10]": 3.3, "at 5° from [110]": 35, "at 4° from the normal to the ab plane": "over 50"}, "hole_density_of_states_mass_mₑ": 10, "effective_density_of_valence_states_at_300_K_per_cm3": 8.2e+20, "valence_top_at": "zone-boundary point k = (0, 0.5, 0)", "distance_to_the_next_valence_band_eV": 0.02}, "ground_state": {"method": "r²SCAN+rVV10", "program": "dft", "energy_above_hull_meV_per_atom": 217, "magnetic_order": "none"}, "notes_on_the_results": {"notes": ["Electrons, whose edge lies at the zone-boundary point k = (0, 0, 0.5): 3.31 mₑ at 16° from b, 5.83 at 17° from the normal to the bc plane and 3100 normal to the ab plane, with a harmonic mean of 6.33. Their density-of-states mass, with all bands and valleys, is 5.95 mₑ. At the edge's own wavevector, the next band lies 0.52 eV higher. Among the states within 0.1 eV of the edge, that vertical distance falls to about 0.28 eV.", "Holes, whose edge lies at the zone-boundary point k = (0, 0.5, 0): 3.33 mₑ at 4° from [1−10], 35.1 at 5° from [110] and 98 at 4° from the normal to the ab plane, with a harmonic mean of 8.85. Their density-of-states mass, with all bands and valleys, is 10.2 mₑ. At the edge's own wavevector, the next band lies 0.11 eV lower. Among the states within 0.1 eV of the edge, that vertical distance falls to about 0.02 eV.", "The remaining notes are on the crystal's structure and ground state.", "Its volume ends 9% smaller than in the measured structure from which it began. The calculation leaves out thermal and zero-point expansion."], "on_the_method": {"known_error": "We have no test on crystals of molecules or on bands as narrow as its electrons' and holes', whose masses depend strongly on the functional, and whose real carriers often hop as small polarons."}}, "run_times": {"this_property": ["r²SCAN+rVV10 single point with band energies, 4 runs (54 atoms, 18 k-points): from 19 s (bands at 55 k-points) to 2.1 min (bands at 320 k-points) on 16 vCPUs, summing to 6.1 min.", "BoltzTraP2, band interpolation and Boltzmann transport (54 atoms, 6 bands, 322 irreducible k-points): 3 s on 4 vCPUs (AMD EPYC).", "Together these used 98 vCPU-minutes."]}}